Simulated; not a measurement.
{"formula": "Au2InGaSe4", "space_group": "I-4", "property": "band gap", "method": {"name": "HSE06, without phonons or spin–orbit coupling, but for the values that name the coupling", "program": "dft", "known_error": "In our tests HSE06 closed several narrow gaps, of up to 0.3 eV, and an optical one of 0.75 eV. A zero can also be false where the real crystal has a lower symmetry."}, "notes": ["The calculation keeps the crystal's symmetry, so it could miss a gap that needs orbitals or charges to order, or atoms to pair."], "caution": "The crystal's structure or ground state is in some doubt; see the notes after the results.", "structure": {"cell": {"a": 5.954, "c": 11.577}, "sites": [["Au", "2a", 0, 0, 0], ["Au", "2c", 0, 0.5, 0.25], ["In", "2b", 0, 0, 0.5], ["Ga", "2d", 0, 0.5, 0.75], ["Se", "8g", 0.2359, 0.2607, 0.8687]], "relaxed_in": "r²SCAN+rVV10", "starting_structure": "a calculated one from the Alexandria database"}, "values": {"band_gap_eV": 0.0, "band_gap_with_spin_orbit_eV": 0.0}, "ground_state": {"method": "r²SCAN+rVV10", "program": "dft", "energy_above_hull_meV_per_atom": 114, "band_gap_eV": 0.0, "band_gap_with_spin_orbit_eV": 0.0, "magnetic_order": "none"}, "notes_on_the_results": {"notes": ["The bands touch, cross or nearly do, so any gap is under 0.05 eV.", "The band edges aren't followed once the gap has closed, so how far the bands overlap or have crossed is unknown.", "When HSE06 is made self-consistent with spin–orbit coupling, any gap is still under 0.05 eV.", "The remaining notes are on the crystal's structure and ground state.", "The ground state's bands, in r²SCAN+rVV10, touch or overlap only slightly, and that functional can close a real gap."]}, "run_times": {"this_property": ["HSE06 single point with band energies (8 atoms, 75 k-points, bands at 3 k-points): 81 s on 16 vCPUs (AMD EPYC).", "HSE06+SOC single point with band energies (8 atoms, 75 k-points, bands at 1 k-point): 4.8 min on 32 vCPUs (Intel Xeon).", "Together these used 2.9 vCPU-hours."]}}